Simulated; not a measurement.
{"formula": "Li2LaNpO6", "space_group": "R-3", "property": "electric field gradients and quadrupole couplings", "method": {"name": "r²SCAN", "program": "dft", "known_error": "In our tests on 74 crystals, 83 quadrupole couplings of various elements lay typically 10% from the measured ones, and within 25% four times in five, though small ones can be far off."}, "notes": ["The gradients are for atoms at rest. Vzz is the tensor's principal value of largest size. A coupling is the size of eQVzz/h, for the isotope's tabulated quadrupole moment Q (Stone, IAEA, INDC(NDS)-0833, 2021). The gradients are calculated with harder PAW data than usual, which can change the gradients at elements other than Np by about a tenth.", "Spin–orbit coupling is left out, which can move the gradients at and beside Np. In our tests it moved some heavy elements' by next to nothing, and Bi's in Bi₂Se₃ by over half.", "The remaining notes are on the crystal's structure and ground state.", "Where empty 5f levels set the gap, that in r²SCAN can be far narrower than a hybrid functional's, and we haven't tested it against measurement.", "With spin–orbit coupling a gap in r²SCAN is usually too narrow, so it needn't be nearer the real one than the gap without."], "values": {"sites": {"Li": {"Vzz_1e21_V_per_m2": 0.133, "asymmetry": 0.0, "isotope": "7Li", "quadrupole_coupling_size_MHz": 0.128, "highest_NQR_line_MHz": 0.064}, "La": {"Vzz_1e21_V_per_m2": -18.3, "asymmetry": 0.0, "isotope": "139La", "quadrupole_coupling_size_MHz": 91.0, "highest_NQR_line_MHz": 19.5}, "Np": {"Vzz_1e21_V_per_m2": 10.2, "asymmetry": 0.0, "Vzz_axis": "along c"}, "O": {"Vzz_1e21_V_per_m2": 3.17, "asymmetry": 0.35, "isotope": "17O", "quadrupole_coupling_size_MHz": 1.96, "highest_NQR_line_MHz": 0.576}}}, "structure": {"cell": {"a": 5.33, "c": 16.504}, "sites": [["Li", "6c", 0, 0, 0.1965], ["La", "3a", 0, 0, 0], ["Np", "3b", 0, 0, 0.5], ["O", "18f", 0.0156, 0.3579, 0.2346]], "relaxed_in": "r²SCAN", "starting_structure": "a calculated one from the Alexandria database"}, "ground_state": {"method": "r²SCAN", "program": "dft", "energy_above_hull_meV_per_atom": 50, "magnetic_order": "none"}, "run_times": {"this_property": ["r²SCAN single point with electric field gradients (10 atoms, 320 k-points, 800 eV cutoff): 49 s on 4 vCPUs (Intel Xeon)."]}}